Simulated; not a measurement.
{"formula": "SrAg3Al2", "space_group": "Cmcm", "property": "optical response and colour of a metal", "method": {"name": "r²SCAN", "program": "dft", "known_error": "In our tests on 21 metals, its reflectance near 633 nm missed the measured one by 4 percentage points in the median, but by 19 to 28 in copper, TiN and AuAl₂, and in an earlier test by 38 in VN."}, "notes": ["The spectrum is that of independent particles, without local fields or spin–orbit coupling. The free electrons' damping isn't calculated, but taken as 0.1 eV. The transitions between bands are smeared by 0.1 eV, and their lifetimes, which would smooth peaks and dips, are left out.", "A reflectance is a flat surface's at normal incidence, and the colour is that of its mirror reflection in daylight. They and ε are means over polarisations. The film is free-standing and has that mean ε, and the sunlight is AM1.5G. The sphere is far smaller than the wavelength, and a value for a range is a mean over photon energy.", "r²SCAN puts the filled d bands of Ag too high, so any transitions from them begin too low, in a true metal by some tenths of an eV.", "The lowest plasmon is taken as the first energy at which ε₁ rises through zero with an ε₂ under 2, or under 5 if that zero is sharp. The strongest peak of energy loss can lie far higher. Over 8 eV ε₁ often grazes zero, so the plasmon can be many eV wide, and another zero could have counted. Its energy hasn't been tested against measurement."], "values": {"unscreened_plasma_energy_of_free_electrons_eV": 3.97, "least_unscreened_plasma_energy_over_polarisations_eV": 3.69, "polarisation_of_plasmon_and_onset": "along c", "lowest_plasmon_eV": 8.75, "interband_onset_eV": null, "reflectance_percent": {"450 nm": 54, "550 nm": 59, "633 nm": 62, "650 nm": 61}, "permittivity_at_633_nm": {"ε1": -6.9, "ε2": 19}, "interband_ε2": {"0.5 eV": 59, "0.75 eV": 39, "1 eV": 27, "1.25 eV": 28, "1.5 eV": 24, "2 eV": 18, "3 eV": 10, "5 eV": 4.4}, "plasmonic_quality_−ε1/ε2_at_633_nm": 0.36, "colour_CIELAB": {"L*": 82, "a*": 1, "b*": 5, "C*": 5}, "sunlight_absorbed_by_an_opaque_piece_percent": 38, "daylight_through_a_10_nm_film_percent": 28, "width_of_hyperbolic_range_eV": 0.0, "absorption_of_a_small_sphere_in_water_um2_per_um3": {"400 to 700 nm": 20, "700 to 1350 nm": 5.5}, "mean_interband_ε2_from_800_to_2500_nm": 33}, "structure": {"cell": {"a": 10.664, "b": 8.827, "c": 5.462}, "sites": [["Sr", "4c", 0, 0.1828, 0.25], ["Ag", "4c", 0, 0.5586, 0.25], ["Ag", "8g", 0.1954, 0.7722, 0.25], ["Al", "8e", 0.2862, 0, 0]], "relaxed_in": "r²SCAN", "starting_structure": "a calculated one from the Open Quantum Materials Database"}, "ground_state": {"method": "r²SCAN", "program": "dft", "energy_above_hull_meV_per_atom": 1, "magnetic_order": "none"}, "notes_on_the_results": {"notes": ["The free electrons' plasma energy is 3.97 eV (3.7 along a, 3.7 along b and 4.4 along c). The plasmon is given for light polarised along c, where the crystal conducts best. With the transitions between bands, the lowest plasmon lies at 8.75 eV, where that polarisation's ε₁ rises through zero and ε₂, with the free electrons' part, is 1.5.", "For light polarised along c, the ε₂ of the transitions between bands is already over 1 at 0.3 eV, the lowest energy that is looked at, so no onset is given. A clear window, in which it stays under 1 just above the plasmon, is looked for only where the plasmon lies under 5 eV.", "At 633 nm, by axis, ε is −0.74 + 22i along a, −7.4 + 18i along b and −13 + 17i along c. Depending on the polarisation, it reflects 56% along a, 61% along b and 68% along c, a contrast of 13 points by the unrounded values.", "The absorption of a small sphere of it in water has no strong, clear peak between 0.5 and 5 eV, but rises to 106 μm² per μm³ by 5 eV. The sphere's plasmon needs ε₁ near −3.5 and a small ε₂.", "From 1.23 eV to 1.50 eV, ε₁ is negative for one polarisation and positive for another, and that is the widest of several such stretches. But to count as hyperbolic it has to be larger in size than ε₂ in both, and no such range is 0.05 eV wide. Within that stretch it comes nearest at 1.36 eV, where ε is 2.4 + 21i along a, −7.5 + 33i along b and −15 + 28i along c."]}, "run_times": {"this_property": ["r²SCAN single point with independent-particle optics (12 atoms, 240 k-points, 120-point k-mesh for the optics, 157 bands, k·p interpolation between the k-points): 2.2 min on 4 vCPUs (AMD EPYC)."]}}